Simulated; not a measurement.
{"formula": "Ca2CrSbO6", "space_group": "P2_1/c", "property": "magnetic ordering temperature, exchange couplings and magnons", "method": {"name": "r²SCAN+U (U = 1 eV on Cr) fit to collinear orders' energies, with a classical Monte Carlo", "program": "The DFT code and UppASD 6.0.2", "known_error": "On oxides and fluorides with a U it was mostly too low, and came within a quarter of the measured ordering temperature for 7 of 9 in our first test but only 1 of 11 in a second, where it gave 0.1 to 2 times the measured one, and it was far too high for a ferromagnetic iodide."}, "notes": ["The couplings are from the energies of collinear orders, with the relaxed crystal held. 18 runs were made, in cells of up to 40 atoms. The k-meshes have 18 to 36 points.", "The Curie–Weiss temperature is much rougher than an ordering temperature, and can have the wrong sign where couplings compete.", "A coupling's neighbours are the number of such pairs that an atom of its first site has, on average.", "With the same couplings, quantum spins S would have mean-field and Curie–Weiss temperatures (S + 1)/S times as large as these classical ones.", "With a U the couplings and magnons may still be too strong. Classical spins order too low, which can hide that in the temperature.", "The values leave out spin–orbit coupling.", "The remaining notes are on the crystal's structure and ground state.", "In our tests on oxides, the gap in r²SCAN with a U missed measured ones by 0.5 eV on average, and was about as often too wide as too narrow.", "r²SCAN+U can choose the wrong magnetic order, or give one to a crystal that really has none."], "structure": {"cell": {"a": 5.403, "b": 5.518, "c": 9.385, "beta": 124.92}, "sites": [["Ca", "4e", 0.2375, 0.0485, 0.7493], ["Cr", "2a", 0, 0, 0], ["Sb", "2d", 0.5, 0, 0.5], ["O", "4e", 0.1593, 0.2044, 0.4542], ["O", "4e", 0.2506, 0.7074, 0.4528], ["O", "4e", 0.3403, 0.0266, 0.251]], "relaxed_in": "r²SCAN+U (U = 1 eV on Cr)", "starting_structure": "a calculated one from the Open Quantum Materials Database"}, "values": {"curie_temperature_K": 18, "mean_field_temperature_K": 22, "curie_weiss_temperature_K": 22, "model_keeps_the_order": true, "magnon_bandwidth_meV": 5.4, "spin_wave_stiffness_meV_Å2": 19, "exchange_stiffness_pJ_per_m": 0.19, "mean_spins_with_what_they_induce_μB": {"Cr": 3.0}, "chief_couplings": [{"pair": "Cr–Cr", "distance_Å": 5.4, "neighbours": 2, "J_meV": 0.5}, {"pair": "Cr–Cr", "distance_Å": 5.44, "neighbours": 4, "J_meV": 0.6}, {"pair": "Cr–Cr", "distance_Å": 5.46, "neighbours": 4, "J_meV": 0.41}, {"pair": "Cr–Cr", "distance_Å": 5.52, "neighbours": 2, "J_meV": 0.42}, {"pair": "Cr–Cr", "distance_Å": 7.7, "neighbours": 2, "J_meV": 0.0}, {"pair": "Cr–Cr", "distance_Å": 7.72, "neighbours": 2, "J_meV": -0.05}]}, "ground_state": {"method": "r²SCAN+U", "program": "dft", "energy_above_hull_meV_per_atom": 0, "magnetic_order": "ferromagnetic"}, "notes_on_the_results": {"notes": ["They are fitted to E = −Σ J e·e over pairs of unit vectors, so a positive J favours parallel spins. There are 7 couplings, out to 9.4 Å, which take in those of longer bonds. Of the couplings, 1 is too small to tell from none, and taken as none. The fit has no separate term for one bond within that reach. The fit misses the energies by 0.00 meV per spin, where those energies span 4.0 meV per spin.", "All of one atom's couplings add up to: Cr +5.79 meV.", "In the model this order is stable against every small turn, so no spiral, canting or other order lies lower.", "The magnons are from linear spin-wave theory without anisotropy. Their stiffness is the geometric mean of three principal values that run from 17 to 22 meV Å²."]}, "run_times": {"this_property": ["r²SCAN+U single point, 17 runs (spin-polarised): from 10 s (20 atoms, 36 k-points) to 51 s (40 atoms, 24 k-points) on 16 vCPUs, summing to 7.1 min.", "r²SCAN+U single point (20 atoms, 36 k-points, spin-polarised): 17 s on 4 vCPUs (AMD EPYC).", "UppASD, classical Heisenberg Monte Carlo temperature scan with the model's ground state and spin waves (2 spins and 16 couplings per cell, supercells of some thousands of spins): 29 s on 16 vCPUs (AMD EPYC).", "Together these used 2.0 vCPU-hours."]}}